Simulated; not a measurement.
{"formula": "LiUO2(PO4)", "space_group": "P-1", "property": "elastic stiffness", "method": {"name": "r²SCAN, from the stresses under strains of about 1% with the atoms relaxed, at 0 K", "program": "dft", "known_error": "In our tests of r²SCAN on semiconductors and insulators without moments, the bulk modulus was typically 6% from the measured one (167 crystals), and the shear modulus 4%, mostly too high (57)."}, "notes": ["The constants are the independent ones, in Voigt's notation, with x along a and y in the plane of a and b.", "The first three moduli are a polycrystal's, as Hill's means of Reuss's and Voigt's bounds, and they give the sound speeds and the Debye temperature. The hydrostatic bulk modulus is a single crystal's, in the limit of zero pressure. The minimum conductivity is Cahill's estimate of what vibrations alone would carry in the same solid fully disordered, at high temperature, and isn't the crystal's.", "An elastically stable crystal can still have unstable vibrations.", "The values leave out spin–orbit coupling.", "The remaining notes are on the crystal's structure and ground state.", "Where empty 5f levels set the gap, that in r²SCAN can be far narrower than a hybrid functional's, and we haven't tested it against measurement.", "With spin–orbit coupling a gap in r²SCAN is usually too narrow, so it needn't be nearer the real one than the gap without."], "caution": "Some of these results are doubtful; see the notes after them.", "values": {"bulk_modulus_GPa": 48.7, "shear_modulus_GPa": 24.6, "young_modulus_GPa": 63.1, "poisson_ratio": 0.28, "elastically_stable": true, "elastic_constants_GPa": {"C11": 76.3, "C12": 26.1, "C13": 50.9, "C22": 73.2, "C23": 52.8, "C33": 114, "C44": 25.5, "C55": 49.8, "C66": 19.9, "C14": -9.6, "C15": 0.1, "C16": 8.0, "C24": -21.2, "C25": 3.5, "C26": 4.1, "C34": -20.7, "C35": 12.8, "C36": 3.7, "C45": 2.8, "C46": -3.8, "C56": -1.9}, "density_g_per_cm3": 5.22, "hydrostatic_bulk_modulus_GPa": 39.3, "bulk_modulus_bounds_GPa": [39.3, 58.1], "shear_modulus_bounds_GPa": [21.2, 27.9], "universal_anisotropy_index": 2.1, "bulk_over_shear_modulus": 1.98, "young_moduli_along_x_y_z_GPa": [50.8, 42.4, 55.9], "linear_compressibilities_along_x_y_z_per_TPa": [10.0, 14.4, 0.96], "longitudinal_sound_speed_km_per_s": 3.95, "transverse_sound_speed_km_per_s": 2.17, "mean_sound_speed_km_per_s": 2.42, "debye_temperature_K": 305, "minimum_lattice_thermal_conductivity_W_per_m_K": 0.83}, "structure": {"cell": {"a": 5.019, "b": 9.908, "c": 10.949, "alpha": 64.56, "beta": 76.73, "gamma": 76.47}, "sites": [["Li", "2i", 0.0506, 0.3846, 0.2624], ["Li", "2i", 0.0593, 0.9089, 0.1991], ["U", "2i", 0.0052, 0.7228, 0.0163], ["U", "2i", 0.4898, 0.7931, 0.4809], ["P", "2i", 0.4241, 0.1084, 0.2358], ["P", "2i", 0.4402, 0.5864, 0.2786], ["O", "2i", 0.1566, 0.7674, 0.5836], ["O", "2i", 0.1741, 0.1861, 0.6186], ["O", "2i", 0.1996, 0.1077, 0.9721], ["O", "2i", 0.2172, 0.2458, 0.162], ["O", "2i", 0.2226, 0.556, 0.01], ["O", "2i", 0.2596, 0.4339, 0.7954], ["O", "2i", 0.2519, 0.7082, 0.176], ["O", "2i", 0.2849, 0.8813, 0.8486], ["O", "2i", 0.3301, 0.9591, 0.2658], ["O", "2i", 0.332, 0.4333, 0.3411], ["O", "2i", 0.4339, 0.0979, 0.3795], ["O", "2i", 0.4366, 0.64, 0.3906]], "relaxed_in": "r²SCAN", "starting_structure": "a calculated one from the Materials Project"}, "ground_state": {"method": "r²SCAN", "program": "dft", "energy_above_hull_meV_per_atom": 5, "magnetic_order": "none"}, "notes_on_the_results": {"notes": ["The crystal is so anisotropic that its polycrystal's bulk modulus, and what follows from that, is only a rough guide.", "The remaining notes are on the crystal's structure and ground state.", "Started from a learned potential's guess instead, DFT relaxes the crystal into another form, with space group P-1 and 15.60 Å³ per atom, which is 5 meV per atom lower.", "The crystal lies 5 meV per atom above another structure of this formula, one built by analogy with a form of LiUAsO₆, in space group P-1 too but 13% larger in volume."]}, "run_times": {"this_property": ["r²SCAN relaxation in a fixed cell for the elastic constants, 13 runs (36 atoms, 48 k-points): from 41 s to 73 s (both of those: 7 steps) on 16 vCPUs (AMD EPYC), summing to 12 min."]}}